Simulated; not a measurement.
{"formula": "Na2BaU2O7", "space_group": "I4/mmm", "property": "relaxed structure and formation energy", "method": {"name": "r²SCAN+U (U = 1 eV on uranium)", "program": "dft", "known_error": "On oxides and halides of Ce and uranium in our tests, it missed measured formation enthalpies by 0.04 eV per atom on average."}, "notes": ["A learned potential took the relaxation's first steps, and DFT finished it. No distortion of lower symmetry was looked for, except any that an order of spins or orbitals brings, so the crystal may be unstable against one.", "The values with spin–orbit coupling rest on a further run, with no atom moved and the spins started along c. All the others leave it out.", "The hull is built from a list of measured and predicted phases of these elements, in the same method. Most of those were relaxed by a learned potential and then loosely by DFT, which in a few left the potential's cell as it was.", "The energies of the metals with a U, and of O₂, F₂ and Cl₂, each have a shift that is fitted to measured formation enthalpies.", "A label such as O1 counts that element's sites, in the structure's order.", "The formation energy is relative to bcc Na, bcc Ba, uranium's fitted energy and O₂'s fitted energy.", "Our list of phases has no other structure of this formula, so none was compared.", "The moments on uranium are the spins alone, without the orbital moment, which opposes the spin and is usually as large or larger. The real moments on uranium, and their order, may be quite different, or they may vanish.", "Uranium has no stable isotope, so this crystal is radioactive.", "Its gap is called direct or indirect in the zone of the magnetic cell, which is twice as large as the crystal's primitive cell and folds its bands.", "The formation energy isn't corrected for spin–orbit coupling.", "In our tests on UO₂, CeO₂ and CeF₃, the gap in r²SCAN+U was about 1 to 3 eV too narrow (against the measured gaps in Chen and Kaltsoyannis, J. Phys. Chem. C 126, 11426, 2022; Lukens et al., Chemical Science, 2023; and Itoh et al., Journal of Luminescence, 2009).", "With spin–orbit coupling a gap in r²SCAN+U is usually too narrow, so it needn't be nearer the real one than the gap without.", "r²SCAN+U can choose the wrong magnetic order, or give one to a crystal that really has none."], "caution": "Some of these results are doubtful; see the notes after them.", "values": {"formation_energy_eV_per_atom": -3.149, "energy_above_hull_meV_per_atom": 4, "band_gap_eV": 2.49, "gap_is_direct": false, "least_direct_gap_eV": 2.52, "density_g_per_cm3": 6.71, "volume_Å3_per_atom": 15.92, "magnetic_order": "antiferromagnetic", "kind_of_order_is_decided_in_this_method": true, "net_moment_μB_per_formula_unit": 0.0, "band_gap_with_spin_orbit_eV": 2.05, "dimensions_of_bonding": 3, "is_polar": false, "nearest_neighbours_Å": {"U–O": 2.01, "Na–O": 2.33, "Ba–O": 2.95}, "neighbours": {"Na": "6 O (4 at 2.33 and 2 at 3.03 Å)", "Ba": "12 O (8 at 2.95 and 4 at 3.09 Å) [BaO₁₂ cuboctahedron]", "U": "6 O (1 at 2.01, 1 at 2.19 and 4 at 2.20 Å) [UO₆ octahedron, angles 84 to 96°]", "O1": "2 U at 2.19 Å (180° apart) and 4 Ba at 3.09 Å", "O2": "1 U at 2.01 Å and 4 Na at 2.33 Å", "O3": "2 U at 2.20 Å (169° apart), 2 Ba at 2.95 Å and 1 Na at 3.03 Å"}, "shortest_distances_of_other_pairs_Å": {"Na–Na": 3.09, "Na–U": 3.56, "Ba–U": 3.79}, "lowest_mixture_of_other_formulas": [{"formula": "Ba2U2O7", "space_group": "Imma", "share_of_atoms": 0.458, "formation_energy_eV_per_atom": -3.538, "structure_is_from": "the Materials Project"}, {"formula": "Na3UO4", "space_group": "Fmmm", "share_of_atoms": 0.333, "formation_energy_eV_per_atom": -2.647, "structure_is_by_analogy": true}, {"formula": "NaUO3", "space_group": "Pnma", "share_of_atoms": 0.208, "formation_energy_eV_per_atom": -3.117, "structure_is_from": "the Materials Project"}], "energy_above_that_mixture_meV_per_atom": 4}, "structure": {"cell": {"a": 4.37, "c": 20.006}, "sites": [["Na", "4d", 0, 0.5, 0.25], ["Ba", "2a", 0, 0, 0], ["U", "4e", 0, 0, 0.3907], ["O", "2b", 0, 0, 0.5], ["O", "4e", 0, 0, 0.29], ["O", "8g", 0, 0.5, 0.0987]], "relaxed_in": "r²SCAN+U (U = 1 eV on uranium)", "before_relaxation": {"source": "a calculated one from the Alexandria database", "space_group": "I4/mmm", "cell": {"a": 4.389, "c": 20.303}, "sites": [["Na", "4d", 0, 0.5, 0.25], ["Ba", "2a", 0, 0, 0], ["U", "4e", 0, 0, 0.3916], ["O", "2b", 0, 0, 0.5], ["O", "4e", 0, 0, 0.2919], ["O", "8g", 0, 0.5, 0.0985]]}}, "notes_on_the_results": {"notes": ["Through its 6 O, Na shares edges with 4 Na and 4 U, and corners with 4 Na (Na–O–Na 140°) and 4 Ba. Through its 12 O, Ba shares faces with 4 Ba and 8 U, and corners with 8 Na and 4 Ba. Through its 6 O, U shares faces with 4 Ba, edges with 4 Na, and corners with 5 U (U–O–U 169 to 180°).", "The relaxed crystal is itself among the listed phases, one from Alexandria.", "Occupations of the f shells' natural orbitals, out of 1 for each spin, with U = 1 eV on uranium: U, majority 1.00, 0.28, 0.20 × 2, 0.08 × 2, 0.07 and minority 0.21, 0.15 × 2, 0.08 × 2, 0.07, 0.00. These 5f orbitals are found without spin–orbit coupling, which would mix them, so the real states are combinations of them.", "The electrons with a U may settle in several states, and this is the lowest that a search found in this cell."]}, "run_times": {"relaxation_and_ground_state": ["The learned potential PET-OMat, first guess at the structure, which DFT may not use (12 atoms): 7 s on 4 vCPUs (AMD EPYC).", "r²SCAN+U single point, 16 runs: from 17 s (12 atoms, 49 k-points, light settings) to 2.4 min (24 atoms, 32 k-points, spin-polarised, light settings) on 4 vCPUs (Intel Xeon), summing to 15 min.", "r²SCAN+U single point, 3 runs (24 atoms, spin-polarised): from 13 s (36 k-points, light settings) to 51 s (100 k-points) on 16 vCPUs, summing to 78 s.", "r²SCAN+U search for the lowest filling of the orbitals, 2 runs (spin-polarised, light settings): 19 s (12 atoms, 25 k-points) and 65 s (24 atoms, 15 k-points) on 4 vCPUs (Intel Xeon).", "r²SCAN+U relaxation (12 atoms, 64 k-points, spin-polarised, 7 steps): 95 s on 4 vCPUs (Intel Xeon).", "r²SCAN+U single point with band energies, 3 runs (24 atoms, spin-polarised): from 13 s (24 k-points, bands at 11 k-points) to 78 s (100 k-points, bands at 48 k-points) on 16 vCPUs, summing to 1.9 min.", "r²SCAN+U+SOC single point with band energies, 2 runs (24 atoms, 24 k-points): 1.7 min (bands at 11 k-points) and 17 min (with a search for the band edges over many further k-points) on 16 vCPUs (AMD EPYC).", "Together these used 7.1 vCPU-hours."]}}